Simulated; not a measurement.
{"formula": "Mg2SnGeP4", "space_group": "I-4", "property": "point defect", "of": {"defect": "Al on Mg's site", "site": ["Mg", "2a", 0, 0, 0]}, "method": {"name": "HSE06 supercell at one k-point, with the atoms held where r²SCAN left them after a search in PBEsol, and corrected for its size", "program": "VASP 6.6.1, with our DFT code for the band gap and the permittivities, and pydefect 0.10.1 for the correction", "known_error": "Twenty donors' levels were 0.13 eV from measured ones on average, but the eight deeper than 0.1 eV were 0.3 off and the worst 1.2."}, "notes": ["VASP then ran HSE06 on three of the defect's structures and on the perfect cell, with the atoms held. Those are the states that were stable in r²SCAN or might become so, and the hybrid hasn't tested any other charge. The valence-band top is the perfect cell's highest level, moved by r²SCAN's step from its k-point to the true top, and the gap of 2.3 eV is HSE06's by our DFT code. These values leave out spin–orbit coupling, which hardly changes the ground state's gap.", "Only the nearest neighbours are listed, so longer bonds may be left out.", "The remaining notes are on the crystal's structure and ground state.", "The gap in r²SCAN is typically 20 to 30% too narrow, by our tests."], "caution": "Some of these results are doubtful; see the notes after them.", "structure": {"cell": {"a": 5.827, "c": 11.085}, "sites": [["Mg", "2a", 0, 0, 0], ["Mg", "2c", 0, 0.5, 0.25], ["Sn", "2b", 0, 0, 0.5], ["Ge", "2d", 0, 0.5, 0.75], ["P", "8g", 0.2329, 0.2652, 0.6309]], "relaxed_in": "r²SCAN", "starting_structure": "a calculated one from the Open Quantum Materials Database"}, "values": {"host_band_gap_eV": 2.27, "stable_charges": [1, 0], "further_charges_may_be_stable": true, "transition_levels": [{"charges": "+1/0", "above_valence_band_eV": null, "below_conduction_band_eV": null}]}, "ground_state": {"method": "r²SCAN", "program": "our DFT code", "energy_above_hull_meV_per_atom": 7, "magnetic_order": "none"}, "notes_on_the_results": {"notes": ["Charges from +1 to −3 were calculated, in a supercell of 48 atoms whose images lie 10.8 Å apart. There, at one mean-value k-point, away from Γ, VASP relaxed 21 defect structures with PBEsol, and then, with r²SCAN, the best at each charge that the defect held. A relaxation stops, often at its first step in the second functional, once it is predicted to gain under 4 meV more in the first or 8 meV in the second, and that gain is counted. One that runs out of steps may have up to 50 meV left. The size correction (after Kumagai and Oba) uses a static permittivity of 10.5 to 11.1 by axis. Of two sites it is on the one that is lowest at a charge of +1, by 0.16 eV in PBEsol. Its other charges were started only there, and on another site its levels may differ.", "As the Fermi level rises through the gap, the defect's charge goes from +1 to 0. (+1/0) isn't settled: at a charge of 0, the study in r²SCAN, with self-interaction taken out, traps its electron, and the hybrid binds it less than that study does, and by under 0.6 eV if at all, on a structure from that study. It isn't known whether the defect can turn negative.", "Counting from the valence-band top, the study from r²SCAN's energies, in the same gap, has (+1/0) at 1.91 eV. That study's energy at a charge of 0 isn't plain r²SCAN's, whose self-interaction tends to spread a carrier. The trapped electron's energy is taken from its orbital, as calculated in the same structure without that carrier. Not all of that study's levels are settled.", "At a charge of +1, it has 4 P at 2.42 Å, where Mg had 4 P at 2.53 Å.", "With self-interaction taken out, the study in r²SCAN traps an electron 0.36 eV from the conduction-band bottom, at a charge of 0. Methods can differ by half an eV or more on such a carrier, even on one structure.", "At a charge of −1 the extra electrons spread widely from each of the search's usual starting structures that settled in PBEsol, whose conduction band lies too low. So four distorted starting structures were relaxed again at a k-point where that band lies 0.21 eV higher. The lowest structure that kept those electrons localised gave no such state back at the usual k-point, with its atoms held. A DX centre isn't ruled out.", "These further numbers aren't settled. A state at a charge of 0 isn't counted, since a carrier is bound less than in r²SCAN with its self-interaction taken out. If it is counted, then by HSE06's own states, at +1 and 0, (+1/0) lies 0.10 eV below the conduction-band bottom. The energy of so spread an electron depends on the cell. At its one k-point, the perfect crystal's lowest empty level lies 0.36 eV above the conduction-band bottom, and the electron gains up to 0.12 eV by exchange with itself.", "No starting structure put a second electron into the first one's distortion, so a state with two may lie lower than any here, which would deepen its level or add one."]}, "run_times": {"this_property": ["Our DFT code, r²SCAN single point (8 atoms, 4×4×4 k-mesh): 5 s on 4 vCPUs (Intel Xeon 6975P-C).", "Our DFT code, HSE06 single point with band energies (8 atoms, 4×4×4 k-mesh, bands at 2 k-points): 51 s on 16 vCPUs (AMD EPYC).", "Our DFT code, r²SCAN single point with band energies (8 atoms, 5×5×5 k-mesh, bands at 4 k-points): 8 s on 4 vCPUs (AMD EPYC).", "Our DFT code, r²SCAN DFPT Γ-point phonons, permittivity and Born charges with their ground state (8 atoms, 75 k-points, 7×7×7 k-mesh for the density and further k-points of its own for the field's response): 69 s on 4 vCPUs (AMD EPYC 9R45).", "pydefect, finite-size charge corrections, 29 runs: 2 to 4 s each on 4 vCPUs, summing to 72 s.", "Its runs, timed or not, include those on the perfect crystal, and the semilocal search for the defect's structures."]}}